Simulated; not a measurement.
{"formula": "CoGa2S4", "space_group": "I-4", "property": "surface energy and band edges", "of": {"face": "(0 0 1)", "terminations": ["2 S, with CoGa at 1.33 Å beneath it as cut", "Ga, with 2 S at 1.27 Å beneath it as cut"]}, "method": {"name": "r²SCAN on a slab", "program": "dft"}, "notes": ["Those differ slightly, which adds to the error of any difference between the runs, and can by itself fail a check.", "The cut breaks 7.2 Ga–S (2.28 Å) bonds per nm², for the two new faces together.", "The slab's two sides differ, so its energy and stress are their means, and any pair of numbers is in the order of the terminations.", "The slab is bare and stoichiometric. A learned potential (PET-OMat) chose its cut.", "The remaining notes are on the crystal's structure and ground state.", "r²SCAN can choose the wrong magnetic order, or give one to a crystal that really has none."], "caution": "Some of these results are doubtful; see the notes after them.", "values": {"mean_surface_energy_J_per_m2": null, "ionisation_energy_eV": null, "electron_affinity_eV": null}, "structure": {"cell": {"a": 5.275, "c": 10.401}, "sites": [["Co", "2a", 0, 0, 0], ["Ga", "2b", 0, 0, 0.5], ["Ga", "2c", 0, 0.5, 0.25], ["S", "8g", 0.2452, 0.2546, 0.872]], "relaxed_in": "r²SCAN", "starting_structure": "a calculated one from the Materials Project", "slab": {"atoms": 84, "thickness_A": 15.6, "surface_cell": {"a": 10.55, "b": 10.55, "gamma": 90.0}}}, "ground_state": {"method": "r²SCAN", "program": "dft", "energy_above_hull_meV_per_atom": 0, "magnetic_order": "antiferromagnetic"}, "notes_on_the_results": {"notes": ["As cut, the slab has an electric field inside, from a polar cut or from charge that passes between its sides, and it wasn't relaxed. Another termination of this face needn't have one. Such a field tilts a slab's levels, and makes its energy depend on its thickness. So its figures are unreliable, and none is given as a value.", "The remaining notes are on the crystal's structure and ground state.", "Without a U, the gap in r²SCAN of a compound with moments on an open d shell can be several times too narrow."], "on_the_method": {"known_error": "None applies, since it gives no value."}}, "run_times": {"this_property": ["The learned potential PET-OMat, first guess at the structure, which DFT may not use (14 atoms): 11 s on 4 vCPUs (Intel Xeon).", "The learned potential PET-OMat, screening and relaxations of candidate slabs, 6 runs: from 61 s (at most 96 atoms, 1 face) to 5.5 min (at most 96 atoms, 13 faces) on 16 vCPUs, summing to 12 min.", "r²SCAN single point, 21 runs (spin-polarised): from 10 s (14 atoms, 56 k-points) to 11 min (42 atoms, 66 k-points, cell with vacuum) on 16 vCPUs (AMD EPYC), summing to 48 min.", "r²SCAN single point, 4 runs (spin-polarised, cell with vacuum): from 3.2 min (84 atoms, 36 k-points) to 7.8 min (70 atoms, 45 k-points) on 32 vCPUs (AMD EPYC), summing to 20 min.", "r²SCAN single point (28 atoms, 468 k-points, spin-polarised): 34 min on 16 vCPUs (AMD EPYC).", "r²SCAN relaxation in a fixed cell, 2 runs (spin-polarised, cell with vacuum): 2.2 min (56 atoms, 4 k-points, 12 steps) and 5.8 min (84 atoms, 9 k-points, 5 steps) on 16 vCPUs (AMD EPYC).", "r²SCAN single point with band energies (84 atoms, 9 k-points, bands at 14 k-points, spin-polarised, cell with vacuum): 6.7 min on 16 vCPUs (AMD EPYC).", "r²SCAN single point with band energies (14 atoms, 32 k-points, bands at 1 k-point, spin-polarised): 22 s on 4 vCPUs (AMD EPYC).", "HSE06 single point with band energies (14 atoms, 32 k-points, bands at 7 k-points, spin-polarised): 3.1 min on 16 vCPUs (Intel Xeon).", "HSE06 single point (56 atoms, 4 k-points, spin-polarised, cell with vacuum): 1.9 h on 32 vCPUs (AMD EPYC).", "Together these used 100 vCPU-hours.", "These runs were for 7 cuts of its faces together."]}}